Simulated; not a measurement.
{"formula": "FeSeO4", "space_group": "Cmcm", "property": "relaxed structure and formation energy", "method": {"name": "r²SCAN+U (U = 2.5 eV on Fe)", "program": "dft", "known_error": "On oxides and halides with a U in our tests, it missed measured formation enthalpies by 0.03 eV per atom and volumes by 1% on average. Its competing phases and elements may have used any of our builds. Put on one zero, their energies agreed within 0.13 meV per atom in nine of ten, but about one magnetic run in fifty ended in another state."}, "notes": ["A learned potential took the relaxation's first steps, and DFT finished it. No distortion of lower symmetry was looked for, except any that an order of spins or orbitals brings, so the crystal may be unstable against one.", "The hull is built from a list of measured and predicted phases of these elements, in the same method. Most of those were relaxed by a learned potential and then loosely by DFT, which in a few left the potential's cell as it was.", "The energies of the metals with a U, and of O₂, F₂ and Cl₂, each have a shift that is fitted to measured formation enthalpies.", "A label such as O1 counts that element's sites, in the structure's order.", "The formation energy is relative to Fe's fitted energy, trigonal Se and O₂'s fitted energy.", "The relaxed crystal is itself among the listed phases, one from the Materials Project.", "In our tests on oxides, the gap in r²SCAN with a U missed measured ones by 0.5 eV on average, and was about as often too wide as too narrow.", "r²SCAN+U can choose the wrong magnetic order, or give one to a crystal that really has none."], "caution": "Some of these results are doubtful; see the notes after them.", "structure": {"cell": {"a": 5.547, "b": 8.262, "c": 6.613}, "sites": [["Fe", "4a", 0, 0, 0], ["Se", "4c", 0, 0.3512, 0.25], ["O", "8f", 0, 0.2448, 0.0421], ["O", "8g", 0.2455, 0.468, 0.25]], "relaxed_in": "r²SCAN+U (U = 2.5 eV on Fe)", "before_relaxation": {"source": "a calculated one from the Materials Project", "space_group": "Cmcm", "cell": {"a": 5.602, "b": 8.435, "c": 6.738}, "sites": [["Fe", "4a", 0, 0, 0], ["Se", "4c", 0, 0.3488, 0.25], ["O", "8f", 0, 0.2432, 0.0423], ["O", "8g", 0.2469, 0.4661, 0.25]]}}, "values": {"formation_energy_eV_per_atom": -1.106, "energy_above_hull_meV_per_atom": 76, "band_gap_eV": 1.98, "gap_is_direct": false, "least_direct_gap_eV": 2.11, "density_g_per_cm3": 4.36, "volume_Å3_per_atom": 12.63, "magnetic_order": "antiferromagnetic", "kind_of_order_is_decided_in_this_method": true, "net_moment_μB_per_formula_unit": 0.0, "dimensions_of_bonding": 3, "is_polar": false, "nearest_neighbours_Å": {"Se–O": 1.63, "Fe–O": 2.04}, "neighbours": {"Fe": "6 O (2 at 2.04 and 4 at 2.19 Å) [FeO₆ octahedron, angles 80 to 100°]", "Se": "4 O (2 at 1.63 and 2 at 1.67 Å) [SeO₄ tetrahedron, angles 108 to 115°]", "O1": "1 Se at 1.63 Å and 1 Fe at 2.04 Å (Se–O–Fe 130°)", "O2": "1 Se at 1.67 Å and 2 Fe at 2.19 Å"}, "shortest_distances_of_other_pairs_Å": {"Fe–Fe": 3.31}, "lowest_mixture_of_other_formulas": [{"formula": "Fe2(SeO4)3", "space_group": "P2_1/c", "share_of_atoms": 0.472, "formation_energy_eV_per_atom": -1.024, "structure_is_from": "the Materials Project"}, {"formula": "Fe2O(SeO3)2", "space_group": "Pccn", "share_of_atoms": 0.458, "formation_energy_eV_per_atom": -1.267, "structure_is_from": "the Materials Project"}, {"formula": "Fe2O3", "space_group": "R-3c", "share_of_atoms": 0.069, "formation_energy_eV_per_atom": -1.703, "structure_is_from": "the Materials Project"}], "energy_above_that_mixture_meV_per_atom": 76}, "notes_on_the_results": {"notes": ["Through its 6 O, Fe shares edges with 2 Fe, and corners with 6 Se. Through its 4 O, Se shares corners with 6 Fe.", "Another structure of this formula, one built by analogy with a form of MnSeO₄, in space group Pnma, is level with the crystal, and its volume is about 3% larger.", "Occupations of the d shells' natural orbitals, out of 1 for each spin, with U = 2.5 eV on Fe: Fe, majority 1.00 × 3, 0.99, 0.98 and minority 0.98, 0.11, 0.07, 0.03 × 2.", "The electrons with a U may settle in several states, and this is the lowest that a search found in this cell.", "The band gap is indirect, from a point near k = (0.4, 0, 0) to Γ. The least direct gap lies at Γ. Here k is in the reciprocal axes of the conventional cell."]}, "run_times": {"relaxation_and_ground_state": ["r²SCAN+U single point, 18 runs: from 5 s (12 atoms, 48 k-points, spin-polarised, light settings) to 38 s (24 atoms, 24 k-points, spin-polarised, light settings) on 4 vCPUs, summing to 4.9 min.", "r²SCAN+U single point (24 atoms, 24 k-points, spin-polarised, light settings): 9 s on 16 vCPUs (AMD EPYC).", "r²SCAN+U search for the lowest filling of the orbitals, 2 runs (12 atoms, 3×3×3 k-mesh, spin-polarised, light settings): 9 to 27 s each on 4 vCPUs.", "r²SCAN+U relaxation (12 atoms, 60 k-points, spin-polarised, 7 steps): 27 s on 4 vCPUs (Intel Xeon 6975P-C).", "r²SCAN+U single point with band energies (12 atoms, 240 k-points, bands at 130 k-points, spin-polarised): 19 s on 16 vCPUs (AMD EPYC).", "r²SCAN+U single point with band energies (12 atoms, 240 k-points, bands at 20 k-points, spin-polarised): 25 s on 4 vCPUs (Intel Xeon 6975P-C).", "Together these used 33 vCPU-minutes."]}}